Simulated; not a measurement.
{"formula": "KNaY2F8", "space_group": "Pmmm", "property": "refractive index and optical absorption", "method": {"name": "r²SCAN by independent particles, moved to HSE06's gap, without excitons, local fields, phonons or spin–orbit coupling", "program": "dft", "known_error": "In our tests on 54 crystals with direct gaps over 1.2 eV, it missed the refractive index measured below the gap by 3% on average, while Abbe numbers were about a quarter too high, and absorption near the edge was often only half the measured."}, "notes": ["The onsets rest on HSE06's gap, which is too narrow in such halides, and leave out excitons, which lower a real edge and so take back part of that error. In our tests on five, that gap lay from 1.5 eV under the measured edge of absorption to 0.3 above it.", "Coordinates of k are in the reciprocal axes of the conventional cell.", "The remaining notes are on the crystal's structure and ground state.", "The gap of a halide in r²SCAN is typically 25 to 35% too narrow, by our tests."], "structure": {"cell": {"a": 3.829, "b": 5.823, "c": 7.636}, "sites": [["K", "1a", 0, 0, 0], ["Na", "1c", 0, 0, 0.5], ["Y", "2t", 0.5, 0.5, 0.2544], ["F", "2o", 0.5, 0.2904, 0], ["F", "2p", 0.5, 0.2759, 0.5], ["F", "4u", 0, 0.2833, 0.2605]], "relaxed_in": "r²SCAN", "starting_structure": "a calculated one from the Alexandria database"}, "values": {"refractive_index_at_long_wavelengths": 1.46, "electronic_permittivity": 2.13, "refractive_index_at_589_nm": 1.47, "refractive_index_at_589_nm_by_polarisation": {"along a": 1.47, "along b": 1.46, "along c": 1.47}, "birefringence_at_long_wavelengths": 0.01, "birefringence_at_589_nm": 0.01, "abbe_number": 100, "onset_of_direct_absorption_at_1_per_μm_eV": 9.6, "onset_above_band_gap_eV": 0.65, "onset_of_direct_absorption_at_10_per_μm_eV": 10.07, "direct_absorption_at_589_nm_per_μm": 0, "efficiency_of_an_ideal_solar_cell_0.5_μm_thick_by_direct_absorption_percent": 0.0}, "ground_state": {"method": "r²SCAN", "program": "dft", "energy_above_hull_meV_per_atom": 37, "magnetic_order": "none"}, "notes_on_the_results": {"notes": ["Every transition is moved up by 1.51 eV, which makes the least direct gap 9.35 eV, as in HSE06. The band gap in HSE06 is 8.95 eV, and without phonons nothing is absorbed between the two.", "The transition across r²SCAN's least direct gap, at the zone-boundary point k = (0.5, 0, 0), is forbidden or nearly so: its Kane energy 2|p|²/m is under 0.01 eV. The first transition at that point whose mean Kane energy is 1 eV or more lies 1.86 eV higher.", "The polarisations' onsets lie close together: their spread, from where one reaches 1 per μm to where all do, is 0.03 eV.", "Up to 16 eV, the mean ε₂, smoothed by 0.1 eV, has peaks of 2.7 at 12.0 eV, 3.1 at 12.9 eV and 3.1 at 13.6 eV."]}, "run_times": {"this_property": ["HSE06 single point (12 atoms, 32 k-points): 12 s on 16 vCPUs (Intel Xeon).", "r²SCAN single point with independent-particle optics (12 atoms, 96 k-points, 48-point k-mesh for the optics, 103 bands, k·p interpolation between the k-points): 97 s on 4 vCPUs (Intel Xeon).", "r²SCAN single point with independent-particle optics (12 atoms, 96 k-points, 1 k-point for the optics, 40 empty bands): 23 s on 4 vCPUs (Intel Xeon).", "Together these used 11 vCPU-minutes."]}}